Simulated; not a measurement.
{"formula": "C22H16F6N4O8S2U", "space_group": "P-1", "property": "spin–orbit splittings at the band edges", "method": {"name": "r²SCAN with spin–orbit coupling", "program": "dft", "known_error": "In our tests on 11 semiconductors with no atom heavier than tellurium, r²SCAN's split-off energies were typically 5% under the measured ones (in Carrier and Wei, arXiv:cond-mat/0403409), while its gaps are usually too narrow, and its spin splittings have had only one test against measurement (Sakano et al., arXiv:1205.3005)."}, "notes": ["The bands, and so the gap, were made self-consistent with spin–orbit coupling, with no atom moved.", "The crystal has an inversion, which with time reversal keeps every level twofold, so no band's spins are split.", "Coordinates of k are in the reciprocal axes of the conventional cell.", "The remaining notes are on the crystal's structure and ground state.", "In a crystal of molecules, the gap in r²SCAN+rVV10 was typically 35 to 45% narrower than by G₀W₀ in our tests.", "With spin–orbit coupling a gap in r²SCAN+rVV10 is usually too narrow, so it needn't be nearer the real one than the gap without."], "structure": {"cell": {"a": 5.944, "b": 9.673, "c": 11.379, "alpha": 101.45, "beta": 93.16, "gamma": 101.38}, "sites": [["N", "2i", 0.1207, 0.9003, 0.1843], ["N", "2i", 0.2727, 0.2266, 0.9507], ["H", "2i", 0.0622, 0.3323, 0.6401], ["H", "2i", 0.1789, 0.6004, 0.9634], ["H", "2i", 0.2342, 0.5206, 0.1598], ["H", "2i", 0.3169, 0.784, 0.4715], ["H", "2i", 0.3872, 0.3894, 0.7192], ["H", "2i", 0.4417, 0.0364, 0.2024], ["H", "2i", 0.4172, 0.0307, 0.6141], ["H", "2i", 0.5049, 0.7566, 0.8992], ["U", "1a", 0, 0, 0], ["C", "2i", 0.0185, 0.2028, 0.7741], ["C", "2i", 0.0491, 0.753, 0.3293], ["C", "2i", 0.2425, 0.2658, 0.8445], ["C", "2i", 0.2471, 0.3436, 0.3925], ["C", "2i", 0.2642, 0.8163, 0.3903], ["C", "2i", 0.3316, 0.9572, 0.2409], ["C", "2i", 0.34, 0.6345, 0.0206], ["C", "2i", 0.3719, 0.5913, 0.1282], ["C", "2i", 0.4101, 0.9191, 0.3443], ["C", "2i", 0.4161, 0.3586, 0.804], ["C", "2i", 0.4768, 0.2762, 0.0159], ["O", "2i", 0.0614, 0.6108, 0.7596], ["O", "2i", 0.135, 0.1905, 0.1799], ["O", "2i", 0.1576, 0.8295, 0.6768], ["O", "2i", 0.2586, 0.945, 0.9631], ["S", "2i", 0.0083, 0.2655, 0.272], ["F", "2i", 0.1858, 0.4427, 0.4771], ["F", "2i", 0.3038, 0.2415, 0.4452], ["F", "2i", 0.4337, 0.4071, 0.3478]], "relaxed_in": "r²SCAN+rVV10", "starting_structure": "a measured one from the Crystallography Open Database"}, "values": {"r²SCAN_gap_without_the_coupling_eV": 2.03, "r²SCAN_gap_with_the_coupling_eV": 1.83, "valence_top_at": "zone-boundary point k = (0, 0, 0.5)", "conduction_bottom_at": "near k = (0.33, −0.33, 0)", "valence_spin_splitting_meV": 0, "valence_spin_splitting_coefficient_α_eV_Å": 0, "conduction_spin_splitting_meV": 0, "conduction_spin_splitting_coefficient_α_eV_Å": 0}, "ground_state": {"method": "r²SCAN+rVV10", "program": "dft", "energy_above_hull_meV_per_atom": 299, "magnetic_order": "none"}, "notes_on_the_results": {"notes": ["Without the coupling, neither edge is a threefold level that lies clear of the other bands, so no split-off energy is given."]}, "run_times": {"this_property": ["r²SCAN single point, 2 runs (59 atoms): 21 s (16 k-points) and 48 s (72 k-points) on 16 vCPUs (Intel Xeon).", "r²SCAN single point with band energies, 2 runs (59 atoms, 16 k-points): 42 s (bands at 30 k-points) and 56 s (bands at 81 k-points) on 16 vCPUs (Intel Xeon).", "r²SCAN+SOC single point with band energies (59 atoms, 16 k-points, with a search for the band edges over many further k-points): 54 s on 16 vCPUs (Intel Xeon).", "Together these used 59 vCPU-minutes."]}}